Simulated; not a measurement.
{"formula": "Mn2PdN", "space_group": "R-3m", "property": "orbital make-up of the electronic states", "method": {"name": "r²SCAN, with Löwdin's projections of the states", "program": "our DFT code", "known_error": "In our tests on 61 crystals, our DFT code and VASP agreed within 0.05 eV on a centre and 1 point on a share nine times in ten, but another choice of orbitals often changes a share by 10 to 60% of itself, and typically moves a centre by 0.1 eV, or by 0.3 for an early metal's d and 0.7 for a metal's p."}, "notes": ["Our DFT code projects the states on free atoms' orbitals, made orthogonal by Löwdin's method, and our own script averages over energy, so counts and shares are approximate.", "A shell's centre is the mean energy of the middle 80% of its filled states, over all its element's atoms, and its marks are the means around their 10% and 90% points. Its count includes its share of the bonds, so a formally empty shell has one too.", "What a shell has below the lowest energy that is counted, as in the 2s bands of N, O and F, is left out, so its count can be short.", "Energies are from the Fermi level, and states are counted down to −12 eV. A shell may have gaps between its marks, so its centre is a mean and needn't be a level. Weight in a distant band can pull a mark far out, and the centre too.", "Densities of states are of both spins, and are converged to about 5%, except beside narrow peaks and in dips. Those at the Fermi level are averaged over about 0.1 eV, so beside a steep edge they take in its tail.", "The rest of the states lies in shells that aren't named, such as most elements' outer s, or in no orbital, as between the atoms. Most metals' empty p shells aren't projected on, so their neighbours' counts and shares take in part of that weight.", "The remaining notes are on the crystal's structure and ground state.", "A non-collinear magnetic order, of which none was calculated, may be lower.", "r²SCAN can give a metal moments that are too large, or that the real one lacks, and can choose the wrong order.", "r²SCAN's large moments on Mn made several metals' volumes over 5% too large in our tests."], "caution": "The crystal's structure or ground state is in some doubt; see the notes after the results.", "structure": {"cell": {"a": 2.925, "c": 19.773}, "sites": [["Mn", "6c", 0, 0, 0.2257], ["Pd", "3a", 0, 0, 0], ["N", "3b", 0, 0, 0.5]], "relaxed_in": "r²SCAN", "starting_structure": "a calculated one from the Alexandria database"}, "values": {"filled_shells": {"Mn 3d": {"electrons_per_atom": 5.4, "centre_eV": -3.22, "lower_mark_eV": -5.8, "upper_mark_eV": -1.1}, "Pd 4d": {"electrons_per_atom": 9.4, "centre_eV": -2.94, "lower_mark_eV": -4.5, "upper_mark_eV": -1.2}, "N 2p": {"electrons_per_atom": 4.4, "centre_eV": -5.16, "lower_mark_eV": -7.2, "upper_mark_eV": -1.4}}, "states_at_the_fermi_level_per_eV_per_atom": 0.28, "mean_states_per_eV_per_atom_in_ranges_from_the_fermi_level": {"−1.5 to 0 eV": 0.59, "−0.3 to 0 eV": 0.44, "0 to 0.3 eV": 0.25, "0 to 1.5 eV": 0.43}, "shares_at_the_fermi_level_percent": {"Mn 3d": 44, "Pd 4d": 20, "N 2p": 15, "the rest": 21}, "states_at_the_fermi_level_per_eV_per_atom_of_its_element": {"Mn 3d": 0.24, "Pd 4d": 0.22, "N 2p": 0.17}}, "ground_state": {"method": "r²SCAN", "program": "our DFT code", "energy_above_hull_meV_per_atom": 71, "magnetic_order": "antiferromagnetic"}, "notes_on_the_results": {"notes": ["Within 1.5 eV of the Fermi level the density of states, per eV and atom and averaged over about 0.1 eV, is highest (0.94) at the lower end of that range. Within 1.5 eV of the Fermi level it is lowest (0.24) at +0.10 eV.", "The remaining notes are on the crystal's structure and ground state.", "In its magnetic order, a distortion strains the crystal by up to 0.9% and shifts atoms by up to 0.05 Å, which is averaged out in the structure that is given."]}, "run_times": {"this_property": ["Our DFT code, r²SCAN single point with density of states (16 atoms, 252 k-points, 1,560-point k-mesh for the density of states, spin-polarised): 4.1 min on 16 vCPUs (Intel Xeon)."]}}